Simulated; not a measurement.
{"formula": "C13H9NO3", "space_group": "P-1", "property": "relaxed structure and formation energy", "method": {"name": "r²SCAN+rVV10", "program": "dft", "known_error": "On molecular and organic crystals with hydrogen in our tests, none with a Hubbard U, it put 14 formation energies 0.1 eV per atom below their measured enthalpies, and made volumes 5% too small, on average. Its competing phases and elements may have used any of our builds. Put on one zero, their energies agreed within 0.13 meV per atom in nine of ten, but about one magnetic run in fifty ended in another state."}, "notes": ["The hull is built from a list of measured and predicted phases of these elements, in the same method. Most of those were relaxed by a learned potential and then loosely by DFT, which in a few left the potential's cell as it was.", "The formation energy leaves out zero-point energy, which matters with so much hydrogen.", "The cohesive energy is relative to free atoms, and not to free molecules.", "An organic compound can lie far above the hull and still keep, since its bonds change only over high barriers.", "The groups are judged by their atoms' distances, and leave out bonds to metals.", "A label such as C1 counts that element's sites, in the structure's order.", "The formation energy is relative to graphite, H₂ molecules, O₂ molecules and N₂ molecules.", "Our list of phases has no other structure of this formula, so none was compared.", "In a crystal of molecules, the gap in r²SCAN+rVV10 was typically 35 to 45% narrower than by G₀W₀ in our tests."], "values": {"formation_energy_eV_per_atom": -0.121, "energy_above_hull_meV_per_atom": 307, "cohesive_energy_eV_per_atom": 5.3, "band_gap_eV": 2.53, "gap_is_direct": true, "least_direct_gap_eV": 2.53, "density_g_per_cm3": 1.51, "volume_Å3_per_atom": 9.6, "magnetic_order": "none", "covalent_groups_of_non_metals_per_formula_unit": {"C13H9NO3": 1}, "dimensions_of_bonding": 0, "is_polar": false, "nearest_neighbours_Å": {"C–H": 1.07, "C–C": 1.2, "C–O": 1.2, "C–N": 1.37}, "neighbours": {"C1": "2 O at 1.20 and 1.37 Å and 1 N at 1.37 Å", "C2": "3 C (2 at 1.41 and 1 at 1.44 Å)", "C3, C4, C6, C7, C12 and C13": "1 H at 1.08 to 1.09 Å and 2 C at 1.34 to 1.44 Å (C–C–C 120 to 130°)", "C5": "2 C at 1.34 and 1.47 Å and 1 O at 1.39 Å", "C8": "2 H at 1.09 Å (108° apart), 1 C at 1.46 Å and 1 N at 1.46 Å (C–C–N 112°)", "C9": "1 O at 1.21 Å, 1 N at 1.39 Å and 1 C at 1.47 Å", "C10": "1 H at 1.07 Å and 1 C at 1.20 Å", "C11": "2 C at 1.20 and 1.46 Å (178° apart)", "H1, H2, H3, H4, H5, H6, H7, H8 and H9": "1 C at 1.07 to 1.09 Å", "O1": "2 C at 1.37 and 1.39 Å (109° apart)", "O2 and O3": "1 C at 1.20 to 1.21 Å", "N": "3 C (1 at 1.37, 1 at 1.39 and 1 at 1.46 Å)"}, "lowest_mixture_of_other_formulas": [{"formula": "C", "share_of_atoms": 0.5}, {"formula": "NH3·H2O", "space_group": "Pbca", "share_of_atoms": 0.269, "formation_energy_eV_per_atom": -0.675}, {"formula": "H2O", "space_group": "R-3", "share_of_atoms": 0.231, "formation_energy_eV_per_atom": -1.067, "structure_is_from": "the Materials Project"}], "energy_above_that_mixture_meV_per_atom": 307}, "structure": {"cell": {"a": 6.222, "b": 6.802, "c": 12.019, "alpha": 89.56, "beta": 88.01, "gamma": 79.16}, "sites": [["C", "2i", 0.0381, 0.3199, 0.2193], ["C", "2i", 0.0282, 0.2302, 0.5827], ["C", "2i", 0.0426, 0.7909, 0.3062], ["C", "2i", 0.1061, 0.134, 0.7741], ["C", "2i", 0.1133, 0.6827, 0.6091], ["C", "2i", 0.1352, 0.7003, 0.4982], ["C", "2i", 0.2539, 0.1827, 0.5558], ["C", "2i", 0.291, 0.5563, 0.8927], ["C", "2i", 0.2907, 0.611, 0.6849], ["C", "2i", 0.2878, 0.8788, 0.0166], ["C", "2i", 0.2906, 0.7305, 0.9623], ["C", "2i", 0.3278, 0.0796, 0.7453], ["C", "2i", 0.4005, 0.1072, 0.6365], ["H", "2i", 0.0492, 0.1174, 0.8593], ["H", "2i", 0.2154, 0.7462, 0.2838], ["H", "2i", 0.211, 0.4467, 0.9366], ["H", "2i", 0.3029, 0.6541, 0.4668], ["H", "2i", 0.3134, 0.2094, 0.4725], ["H", "2i", 0.2807, 1.0142, 0.0625], ["H", "2i", 0.4432, 0.0159, 0.8073], ["H", "2i", 0.4586, 0.4839, 0.8697], ["H", "2i", 0.4263, 0.9308, 0.385], ["O", "2i", 0.0812, 0.276, 0.3285], ["O", "2i", 0.1764, 0.298, 0.1456], ["O", "2i", 0.486, 0.5605, 0.6664], ["N", "2i", 0.1829, 0.6112, 0.7884]], "relaxed_in": "r²SCAN+rVV10", "before_relaxation": {"source": "a measured one from the Crystallography Open Database", "space_group": "P-1", "cell": {"a": 6.561, "b": 7.081, "c": 12.063, "alpha": 89.07, "beta": 87.28, "gamma": 78.76}, "sites": [["C", "2i", 0.0183, 0.3148, 0.2176], ["C", "2i", 0.0205, 0.235, 0.5797], ["C", "2i", 0.0439, 0.7813, 0.3079], ["C", "2i", 0.1039, 0.1503, 0.7699], ["C", "2i", 0.1245, 0.6834, 0.6114], ["C", "2i", 0.1381, 0.6987, 0.5013], ["C", "2i", 0.2305, 0.1885, 0.5506], ["C", "2i", 0.2918, 0.5679, 0.8945], ["C", "2i", 0.2943, 0.6152, 0.6867], ["C", "2i", 0.2943, 0.8717, 0.0169], ["C", "2i", 0.2946, 0.7353, 0.963], ["C", "2i", 0.307, 0.1018, 0.7366], ["C", "2i", 0.3722, 0.1223, 0.6292], ["H", "2i", 0.0631, 0.1382, 0.8442], ["H", "2i", 0.1839, 0.7468, 0.2859], ["H", "2i", 0.2188, 0.4804, 0.9355], ["H", "2i", 0.272, 0.6606, 0.4703], ["H", "2i", 0.276, 0.2021, 0.4772], ["H", "2i", 0.305, 0.982, 0.059], ["H", "2i", 0.4045, 0.0532, 0.7885], ["H", "2i", 0.4336, 0.5007, 0.8788], ["H", "2i", 0.4868, 0.9085, 0.391], ["O", "2i", 0.0616, 0.2745, 0.3258], ["O", "2i", 0.1504, 0.2925, 0.1446], ["O", "2i", 0.4779, 0.5656, 0.6681], ["N", "2i", 0.1915, 0.6204, 0.7903]]}}, "measured": ["Measured at an unlisted temperature: a = 6.561 Å, b = 7.081 Å, c = 12.063 Å, α = 89.07°, β = 87.28° and γ = 78.76° (Zhou et al., Green Chemistry, 2019; COD 7232306). The relaxed volume is 9.1% smaller. In the measured cell, the relaxed fractional coordinates put every atom but H within 0.22 Å of its measured place, and every H within 0.41 Å. A measured place of H is often rough, above all where it was found with X-rays, which hardly see H and put it too near the atom that it is bonded to. One C atom's nearest C in the measured crystal lies at 1.17 Å, and in the relaxed one those two lie 1.20 Å apart. Either the calculation or the measurement may be at fault, since published coordinates are often much less sure than the cell."], "notes_on_the_results": {"notes": ["DFT reaches this structure both by itself and after a learned potential has taken the relaxation's first steps. No distortion of lower symmetry was looked for, except any that an order of spins or orbitals brings, so the crystal may be unstable against one.", "Its volume ends 9% smaller than in the measured structure from which it began. The calculation leaves out thermal and zero-point expansion.", "The strongest bonds, judged by their lengths, form separate C₁₃H₉O₃N groups, and the shortest contact between those is H–O at 2.16 Å. Between atoms other than H it is O–O at 3.10 Å.", "No moments survive from a start with parallel spins.", "The band gap is direct, at the zone-boundary point k = (0, 0, 0.5). The valence bands are as high at Γ, to within 0.01 eV. Here k is in the reciprocal axes of the conventional cell."]}, "run_times": {"relaxation_and_ground_state": ["The learned potential PET-MAD, first guess at the structure, which DFT may not use (52 atoms): 54 s on 4 vCPUs (AMD EPYC).", "r²SCAN+rVV10 single point, 2 runs (52 atoms, 18 k-points, spin-polarised): 10 to 15 s each on 16 vCPUs (AMD EPYC).", "r²SCAN+rVV10 relaxation, 5 runs (52 atoms): from 10 s (24 k-points, 2 steps) to 34 s (18 k-points, 15 steps) on 16 vCPUs, summing to 1.8 min.", "r²SCAN+rVV10 single point with band energies, 2 runs (52 atoms, 24 k-points): 10 s (bands at 15 k-points) and 17 s (bands at 81 k-points) on 16 vCPUs (AMD EPYC).", "Together these used 45 vCPU-minutes."]}}